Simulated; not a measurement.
{"formula": "TiIrSb", "space_group": "F-43m", "property": "second-order optical susceptibility", "method": {"name": "r²SCAN perturbation theory to third order, for the electrons at low frequency with the ions held", "program": "The DFT code, with our own scripts for the figures over directions", "known_error": "In our tests on CdTe, ZnGeP₂, GaAs and ZnO, whose gaps in r²SCAN are under 1.5 eV, the largest entries were 1.2, 1.2, 1.35 and 3.2 times those measured with infrared light (ZnO's by Zu et al., arXiv:2304.14532), and a smaller entry was far rougher."}, "notes": ["The response has local fields but no excitons, and keeps r²SCAN's own gap, which is about 1.1 eV on its k-mesh, though a mesh can miss the band edges.", "d is half of χ⁽²⁾, in Voigt's notation with x, y and z along a, b and c. Symmetry, and Kleinman's at low frequency, gives the entries that aren't listed, and all change sign in the inverted crystal.", "A powder's d is Kurtz and Perry's root mean square over orientations, which ignores phase matching. The largest d is a size, without its sign.", "A direction in square brackets is a lattice vector's.", "The values leave out spin–orbit coupling.", "The remaining notes are on the crystal's structure and ground state.", "With spin–orbit coupling a gap in r²SCAN is usually too narrow, so it needn't be nearer the real one than the gap without."], "caution": "The crystal's structure or ground state is in some doubt; see the notes after the results.", "structure": {"cell": {"a": 6.137}, "sites": [["Ti", "4a", 0, 0, 0], ["Ir", "4c", 0.25, 0.25, 0.25], ["Sb", "4b", 0.5, 0.5, 0.5]], "relaxed_in": "r²SCAN", "starting_structure": "a calculated one from the Alexandria database"}, "values": {"powder_d_pm_per_V": 14.2, "largest_d_with_pump_and_harmonic_polarised_alike_pm_per_V": 19.4, "light_polarised_for_that_d": "along [111]", "d_pm_per_V": {"d14": -16.8}, "refractive_index": 4.026, "miller_ratio_pm_per_V": 0.004}, "ground_state": {"method": "r²SCAN", "program": "dft", "energy_above_hull_meV_per_atom": 0, "magnetic_order": "none"}, "notes_on_the_results": {"notes": ["Miller's ratio is the powder's d over the cube of the mean linear susceptibility. The run bounds its own numerical error at 0.05 pm/V in an entry of d.", "The remaining notes are on the crystal's structure and ground state.", "Without spin–orbit coupling, a narrow gap in r²SCAN of a compound of Sb, Te, Hg or Tl can be too wide as well as too narrow."]}, "run_times": {"this_property": ["r²SCAN DFPT Raman tensors and χ⁽²⁾ with their ground state (3 atoms, 6×6×6 k-mesh, further k-points of its own for the field's response): 16 s on 16 vCPUs (AMD EPYC)."]}}